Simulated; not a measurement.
{"series": "GaN with n Gd on cation sites, in a cell of 48 formula units, as a film at +1% strain", "what_changes": "the number n", "about": "These values are gathered from the members' own records, and the series may have further members that aren't given here. A pair of members is compared in the methods that have both. The methods disagree on it if two put it in opposite orders, each by more than any stated margin, and it's otherwise too close to tell if one is within that margin. Signs are counted likewise. A percentage is null where the mean size is within the margin. Agreement between methods doesn't show that they're right.", "quantities": [{"quantity": "the wurtzite phase's gap, in eV", "methods_and_checks": ["DFT, from structures that the learned potential PET-MAD proposed. Each semilocal functional has its own relaxations, and any other method is a single point on those of r²SCAN+rVV10. A film is a bulk cell, strained from its own composition's stress-free wurtzite phase. The gap counts a defect's level. The nearest checks against measurements follow. The HSE06 gap, against AlScN, AlBN, AlYN and ZnMgO films: 12% off on 13 values (mark 10%); the changes are 39% off; 7 of 8 go the right way. This missed our marks."], "members": [{"member": "n = 0 (Ga48N48)", "r²SCAN+rVV10": 2.26, "r²SCAN": 2.26, "PBEsol": 1.79, "LDA": 2.04, "HSE06": 3.15, "G₀W₀@r²SCAN": 3.46}, {"member": "n = 4 (Ga44Gd4N48)", "r²SCAN+rVV10": 2.18, "r²SCAN": 2.17, "PBEsol": 1.74, "LDA": 1.96, "HSE06": 3.03}, {"member": "n = 8 (Ga40Gd8N48)", "r²SCAN+rVV10": 2.14, "r²SCAN": 2.14, "PBEsol": 1.71, "LDA": 1.92, "HSE06": 2.96}, {"member": "n = 16 (Ga32Gd16N48)", "r²SCAN+rVV10": 2.05, "r²SCAN": 2.05, "PBEsol": 1.64, "LDA": 1.79, "HSE06": 2.84}], "agreement": {"margin": 0.03, "all methods": {"on_each_member's_sign": {"agree": 4, "disagree": 0}, "on_each_pair's_order": {"agree": 5, "disagree": 0, "too_close_to_tell": 1}}, "r²SCAN against r²SCAN+rVV10": {"on_each_member's_sign": {"agree": 4, "disagree": 0}, "on_each_pair's_order": {"agree": 5, "disagree": 0, "too_close_to_tell": 1}, "mean_difference": -0.0025, "mean_absolute_difference_as_percent_of_the_mean_size": 0.1, "mean_absolute_difference_in_changes_between_members_as_percent_of_their_mean_size": 4.5}, "PBEsol against r²SCAN+rVV10": {"on_each_member's_sign": {"agree": 4, "disagree": 0}, "on_each_pair's_order": {"agree": 5, "disagree": 0, "too_close_to_tell": 1}, "mean_difference": -0.438, "mean_absolute_difference_as_percent_of_the_mean_size": 20.3, "mean_absolute_difference_in_changes_between_members_as_percent_of_their_mean_size": 28.4}, "LDA against r²SCAN+rVV10": {"on_each_member's_sign": {"agree": 4, "disagree": 0}, "on_each_pair's_order": {"agree": 6, "disagree": 0}, "mean_difference": -0.23, "mean_absolute_difference_as_percent_of_the_mean_size": 10.7, "mean_absolute_difference_in_changes_between_members_as_percent_of_their_mean_size": 17.9}, "HSE06 against r²SCAN+rVV10": {"on_each_member's_sign": {"agree": 4, "disagree": 0}, "on_each_pair's_order": {"agree": 6, "disagree": 0}, "mean_difference": 0.837, "mean_absolute_difference_as_percent_of_the_mean_size": 38.8, "mean_absolute_difference_in_changes_between_members_as_percent_of_their_mean_size": 49.3}}}, {"quantity": "the barrier to uniform reversal by the layered hexagonal structure, in meV per formula unit", "methods_and_checks": ["DFT, from structures that the learned potential PET-MAD proposed. Each semilocal functional has its own relaxations, and any other method is a single point on those of r²SCAN+rVV10. A film is a bulk cell, strained from its own composition's stress-free wurtzite phase. A barrier is its top over the starting state, so it leaves out the larger climb from any lower structure on the way. Barriers have no measured values. The nearest checks against measurements follow, for r²SCAN+rVV10. The steepest slope of a uniform reversal's energy against its polarisation, in stress-free cells, against alloy films' coercive fields: 4.0 times as large on 9 values (mark 50%). This missed our marks. In clamped AlScN it's 6 times. Films switch by nuclei and moving walls. That slope's relative changes, against those of coercive fields: the changes are 39% off; 12 of 14 go the right way. This met our marks."], "members": [{"member": "n = 0 (Ga48N48)", "r²SCAN+rVV10": 534.7, "r²SCAN": 530.5, "PBEsol": 509.9, "LDA": 534.3, "HSE06": 536.4, "RPA@r²SCAN": 544.1}, {"member": "n = 4 (Ga44Gd4N48)", "r²SCAN+rVV10": 467.6, "r²SCAN": 463.3, "PBEsol": 442.0, "LDA": 463.6, "HSE06": 470.0}, {"member": "n = 8 (Ga40Gd8N48)", "r²SCAN+rVV10": 417.0, "r²SCAN": 412.6, "PBEsol": 390.7, "LDA": 410.2, "HSE06": 420.2}, {"member": "n = 16 (Ga32Gd16N48)", "r²SCAN+rVV10": 316.4, "r²SCAN": 311.0, "PBEsol": 293.8, "LDA": 309.6, "HSE06": 319.2}], "agreement": {"margin": 2.0, "all methods": {"on_each_member's_sign": {"agree": 4, "disagree": 0}, "on_each_pair's_order": {"agree": 6, "disagree": 0}}, "r²SCAN against r²SCAN+rVV10": {"on_each_member's_sign": {"agree": 4, "disagree": 0}, "on_each_pair's_order": {"agree": 6, "disagree": 0}, "mean_difference": -4.58, "mean_absolute_difference_as_percent_of_the_mean_size": 1.1, "mean_absolute_difference_in_changes_between_members_as_percent_of_their_mean_size": 0.5}, "PBEsol against r²SCAN+rVV10": {"on_each_member's_sign": {"agree": 4, "disagree": 0}, "on_each_pair's_order": {"agree": 6, "disagree": 0}, "mean_difference": -24.8, "mean_absolute_difference_as_percent_of_the_mean_size": 5.7, "mean_absolute_difference_in_changes_between_members_as_percent_of_their_mean_size": 1.7}, "LDA against r²SCAN+rVV10": {"on_each_member's_sign": {"agree": 4, "disagree": 0}, "on_each_pair's_order": {"agree": 6, "disagree": 0}, "mean_difference": -4.5, "mean_absolute_difference_as_percent_of_the_mean_size": 1.0, "mean_absolute_difference_in_changes_between_members_as_percent_of_their_mean_size": 3.1}, "HSE06 against r²SCAN+rVV10": {"on_each_member's_sign": {"agree": 4, "disagree": 0}, "on_each_pair's_order": {"agree": 6, "disagree": 0}, "mean_difference": 2.52, "mean_absolute_difference_as_percent_of_the_mean_size": 0.6, "mean_absolute_difference_in_changes_between_members_as_percent_of_their_mean_size": 0.7}}}, {"quantity": "the barrier on the lowest free path found, in meV per formula unit", "methods_and_checks": ["DFT, from structures that the learned potential PET-MAD proposed. Each semilocal functional has its own relaxations, and any other method is a single point on those of r²SCAN+rVV10. A film is a bulk cell, strained from its own composition's stress-free wurtzite phase. A barrier is its top over the starting state, so it leaves out the larger climb from any lower structure on the way. On a free path the rows of atoms needn't reverse in step, so its barrier depends on the cell's size. The main method is r²SCAN+rVV10. The other methods have only the saddle that is highest in the main one. Barriers have no measured values. The nearest checks against measurements follow, for r²SCAN+rVV10. The steepest slope of a uniform reversal's energy against its polarisation, in stress-free cells, against alloy films' coercive fields: 4.0 times as large on 9 values (mark 50%). This missed our marks. In clamped AlScN it's 6 times. Films switch by nuclei and moving walls. That slope's relative changes, against those of coercive fields: the changes are 39% off; 12 of 14 go the right way. This met our marks."], "members": [{"member": "n = 0 (Ga48N48)", "r²SCAN+rVV10": 121.4, "r²SCAN": 115.4, "PBEsol": 113.9, "LDA": 121.6, "HSE06": 113.6}, {"member": "n = 4 (Ga44Gd4N48)", "r²SCAN+rVV10": 95.2, "r²SCAN": 89.8, "PBEsol": 89.6, "LDA": 95.8, "HSE06": 87.8}, {"member": "n = 8 (Ga40Gd8N48)", "r²SCAN+rVV10": 86.2, "r²SCAN": 81.5, "PBEsol": 81.5, "LDA": 86.9, "HSE06": 80.2}, {"member": "n = 16 (Ga32Gd16N48)", "r²SCAN+rVV10": 50.5, "r²SCAN": 45.8, "PBEsol": 48.0, "LDA": 52.1, "HSE06": 42.1}], "agreement": {"margin": 2.0, "all methods": {"on_each_member's_sign": {"agree": 4, "disagree": 0}, "on_each_pair's_order": {"agree": 6, "disagree": 0}}, "r²SCAN against r²SCAN+rVV10": {"on_each_member's_sign": {"agree": 4, "disagree": 0}, "on_each_pair's_order": {"agree": 6, "disagree": 0}, "mean_difference": -5.2, "mean_absolute_difference_as_percent_of_the_mean_size": 5.9, "mean_absolute_difference_in_changes_between_members_as_percent_of_their_mean_size": 2.1}, "PBEsol against r²SCAN+rVV10": {"on_each_member's_sign": {"agree": 4, "disagree": 0}, "on_each_pair's_order": {"agree": 6, "disagree": 0}, "mean_difference": -5.08, "mean_absolute_difference_as_percent_of_the_mean_size": 5.7, "mean_absolute_difference_in_changes_between_members_as_percent_of_their_mean_size": 7.2}, "LDA against r²SCAN+rVV10": {"on_each_member's_sign": {"agree": 4, "disagree": 0}, "on_each_pair's_order": {"agree": 6, "disagree": 0}, "mean_difference": 0.775, "mean_absolute_difference_as_percent_of_the_mean_size": 0.9, "mean_absolute_difference_in_changes_between_members_as_percent_of_their_mean_size": 1.9}, "HSE06 against r²SCAN+rVV10": {"on_each_member's_sign": {"agree": 4, "disagree": 0}, "on_each_pair's_order": {"agree": 6, "disagree": 0}, "mean_difference": -7.4, "mean_absolute_difference_as_percent_of_the_mean_size": 8.4, "mean_absolute_difference_in_changes_between_members_as_percent_of_their_mean_size": 3.4}}}, {"quantity": "the polarisation that reverses by the layered hexagonal structure, in μC/cm²", "methods_and_checks": ["DFT, from structures that the learned potential PET-MAD proposed. Each semilocal functional has its own relaxations, and any other method is a single point on those of r²SCAN+rVV10. A film is a bulk cell, strained from its own composition's stress-free wurtzite phase. The nearest checks against measurements follow, for r²SCAN+rVV10. The polarisation, against the remanent one of AlScN, AlBN, AlYN, AlGdN, GaScN and ZnMgO films: 7% off on 15 values (mark 10%); the changes are 37% off; 6 of 6 go the right way. This met our marks."], "members": [{"member": "n = 0 (Ga48N48)", "r²SCAN+rVV10": 130.3, "r²SCAN": 129.8, "PBEsol": 129.9, "LDA": 132.6}, {"member": "n = 4 (Ga44Gd4N48)", "r²SCAN+rVV10": 123.1, "r²SCAN": 122.6, "PBEsol": 122.8, "LDA": 125.2}, {"member": "n = 8 (Ga40Gd8N48)", "r²SCAN+rVV10": 116.4, "r²SCAN": 116.0, "PBEsol": 116.2, "LDA": 118.3}, {"member": "n = 16 (Ga32Gd16N48)", "r²SCAN+rVV10": 102.6, "r²SCAN": 102.5, "PBEsol": 102.3, "LDA": 104.1}], "agreement": {"margin": 0.3, "all methods": {"on_each_member's_sign": {"agree": 4, "disagree": 0}, "on_each_pair's_order": {"agree": 6, "disagree": 0}}, "r²SCAN against r²SCAN+rVV10": {"on_each_member's_sign": {"agree": 4, "disagree": 0}, "on_each_pair's_order": {"agree": 6, "disagree": 0}, "mean_difference": -0.375, "mean_absolute_difference_as_percent_of_the_mean_size": 0.3, "mean_absolute_difference_in_changes_between_members_as_percent_of_their_mean_size": 1.4}, "PBEsol against r²SCAN+rVV10": {"on_each_member's_sign": {"agree": 4, "disagree": 0}, "on_each_pair's_order": {"agree": 6, "disagree": 0}, "mean_difference": -0.3, "mean_absolute_difference_as_percent_of_the_mean_size": 0.3, "mean_absolute_difference_in_changes_between_members_as_percent_of_their_mean_size": 0.7}, "LDA against r²SCAN+rVV10": {"on_each_member's_sign": {"agree": 4, "disagree": 0}, "on_each_pair's_order": {"agree": 6, "disagree": 0}, "mean_difference": 1.95, "mean_absolute_difference_as_percent_of_the_mean_size": 1.7, "mean_absolute_difference_in_changes_between_members_as_percent_of_their_mean_size": 2.9}}}]}